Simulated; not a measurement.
{"material": "amorphous Sn₅₁In₂₃Hf₁₇Zn₉ oxide", "nominal_atomic_percent": {"Hf": 6.08, "In": 8.23, "O": 64.22, "Sn": 18.25, "Zn": 3.22}, "how_its_cells_were_made": "The learned potential PET-MAD-S 1.6 cooled 6 melts of about 98 atoms (starting temperature 3600 to 4000 K) at 78 to 250 K/ps, with its pressure corrected to DFT's, to 45% of their starting temperature, and then to 300 K in a few ps. VASP, in r²SCAN+rVV10 without spin, then relaxed each glass's atoms and volume at 0 K. Springs kept the hot anions from pairing. So fast a quench leaves more disorder than a real glass has, and the composition may really crystallise or unmix.", "cell": "Number 1 of 6. One cell's values scatter about the glass's.", "atoms_in_the_cell": {"Hf": 6, "In": 8, "O": 63, "Sn": 18, "Zn": 3}, "structure": {"method": "A learned potential's quench, last relaxed in r²SCAN+rVV10 by our DFT code.", "cubic_cell_side_angstrom": 10.975, "positions_angstrom": {"Hf": [[4.04, 2.1, 10.71], [9.82, 1.72, 10.55], [3.13, 7.8, 1.58], [2.53, 10.8, 5.04], [6.93, 3.89, 9.36], [0.19, 9.55, 6.86]], "In": [[6.1, 7.02, 0.11], [3.11, 4.24, 7.15], [10.93, 8.1, 3.76], [5.41, 9.78, 7.01], [0.13, 9.33, 0.74], [7.88, 1.96, 2.94], [10.42, 1.15, 4.79], [10.34, 6.6, 7.04]], "O": [[7.17, 10.49, 8.35], [6.43, 0.45, 6.06], [3.56, 9.32, 2.85], [9.81, 8.13, 10.53], [2.89, 5.9, 8.39], [3.58, 3.36, 9.1], [3.27, 3.67, 0.73], [9.24, 0.55, 9.05], [0.79, 3.72, 2.2], [4.81, 3.54, 6.22], [6.52, 0.26, 2.46], [4.22, 0.58, 4.09], [7.37, 8.72, 3.89], [4.8, 7.83, 7.98], [10.26, 5.42, 0.71], [8.54, 2.6, 1.05], [5.88, 5.77, 4.74], [7.25, 7.9, 1.54], [8.98, 0.28, 3.39], [10.82, 4.78, 6.13], [1.05, 7.79, 1.97], [2.15, 9.29, 0.35], [8.62, 6.38, 8.22], [6.86, 8.35, 6.42], [9.33, 10.7, 6.13], [8.29, 5.35, 5.77], [5.32, 5.23, 10.32], [7.91, 10.43, 0.21], [10.82, 6.01, 3.56], [1.5, 3.01, 7.13], [5.03, 6.59, 2.4], [2.65, 0.95, 9.88], [2.18, 6.24, 0.3], [3.23, 5.88, 5.72], [3.41, 1.39, 1.64], [9.77, 8.87, 8.05], [7.06, 2.77, 7.53], [3.7, 3.49, 3.83], [6.23, 5.17, 7.8], [10.75, 0.34, 0.49], [9.57, 2.88, 3.88], [6.62, 2.79, 4.48], [2.58, 6.19, 2.93], [0.91, 0.48, 6.38], [9.6, 2.28, 6.62], [3.42, 1.06, 6.5], [1.18, 7.74, 7.01], [8.94, 3.45, 9.31], [0.35, 2.25, 9.26], [10.95, 5.38, 8.79], [8.12, 5.3, 3.0], [6.04, 2.28, 10.2], [4.64, 10.64, 8.69], [1.47, 1.28, 3.87], [9.93, 8.03, 5.58], [7.77, 5.42, 10.69], [3.55, 9.2, 5.98], [4.74, 10.93, 0.22], [1.7, 10.1, 8.35], [7.07, 8.1, 9.57], [0.96, 9.57, 4.8], [4.32, 8.13, 10.95], [9.77, 8.95, 2.3]], "Sn": [[6.74, 7.09, 7.88], [3.3, 9.91, 9.88], [1.86, 1.23, 8.06], [6.89, 6.88, 3.27], [8.6, 9.5, 9.51], [3.12, 7.44, 6.99], [8.15, 1.0, 7.29], [3.35, 5.09, 10.18], [2.33, 2.67, 2.66], [0.91, 5.66, 1.84], [4.6, 10.86, 2.23], [6.7, 4.24, 6.0], [8.0, 9.8, 2.21], [4.08, 5.44, 3.93], [5.07, 1.76, 5.42], [9.55, 6.19, 10.02], [10.57, 3.56, 7.86], [9.63, 4.73, 4.46]], "Zn": [[8.62, 4.51, 1.3], [6.29, 0.2, 10.01], [8.32, 9.18, 5.51]]}}, "density": {"method": "The volume that VASP's r²SCAN+rVV10 gave after the learned potential's quench.", "known_error": "It was 4% from the measured density (root mean square) in 45 oxide glasses and dense films.", "g_per_cm3": 6.7}, "thermal_conductivity": {"method": "Calculated by the harmonic theory of Allen and Feldman, in r²SCAN+rVV10 without spin, by our plane-wave PAW DFT code. That relaxed the cell's atoms again at its volume, to 0.003 eV/Å, and found its force constants by perturbation theory, at 500 eV and Γ. They were interpolated to 4×4×4 wavevectors, with the long-ranged forces of the Born charges. A mode's diffusivity sums its couplings to the others by the heat flux, and we gave that sum's delta function a Gaussian's standard deviation of 1 meV, which is four spacings of the lower half of the modes. The modes have Bose–Einstein statistics, and the structure is frozen at every temperature. Anharmonicity, the long free paths of sound waves, any electrons' heat and a film's interfaces are left out.", "known_error": "It usually reads low, and it failed its check on films. For about 55 bulk oxide glasses at room temperature, it gave a median 0.8 of the measured value, and 0.65 to 1.1 for eight in ten. About a quarter of those were measured as diffusivities, which we multiplied by our own heat capacities. For 19 oxide and nitride films the median was 0.8 too, but that range was 0.5 to 1.6, and it predicted the changes between one laboratory's films no better than assuming none. In–Zn and In–Ga–Zn oxides read 0.45 to 0.75, and no oxide of Hf or Zr could be checked. Other temperatures are nearly unchecked, and the cold values can be much lower still, as Si₃N₄'s was at 100 K.", "at_300_k_w_per_m_k": 0.754, "along_x_y_and_z_at_300_k_w_per_m_k": [0.739, 0.788, 0.735], "by_temperature_w_per_m_k": {"100 K": 0.424, "150 K": 0.554, "200 K": 0.645, "250 K": 0.709, "300 K": 0.754, "400 K": 0.809, "500 K": 0.84, "600 K": 0.858}}, "dielectric_response": {"method": "Perturbation theory in r²SCAN+rVV10 by our DFT code, on a shifted 2×2×2 mesh, with the ions' part from the harmonic modes at Γ. One soft mode can dominate that part in a cell.", "known_error": "These weren't themselves checked against measurements. In 356 oxide cells both constants were a median 2% above those of a method in VASP, whose static constant erred by about 25% against measured oxides. That one was 1.6 to 1.8 times too high for five of nine films with much La or Zr, and only 0.4 to 0.6 of the four highest measured constants, those of Nb₂O₅, SrTa₂O₆, LaLuO₃ and a bismuth borate.", "electronic_dielectric_constant": 4.11, "static_dielectric_constant": 13.7, "mean_born_charges_e": {"Hf": 4.71, "In": 3.34, "O": -2.12, "Sn": 4.01, "Zn": 2.17}}, "notes_on_the_results": {"remarks": ["2 of the 6 melts showed Bragg peaks at first, and ended amorphous only when cooled again, faster."]}, "run_times": ["r²SCAN+rVV10 relaxation, perturbation theory with a field and Allen–Feldman sums in our DFT code (98 atoms): 650 s on 16 vCPUs (AMD EPYC)."]}